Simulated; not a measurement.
{"material": "amorphous SiO₂/largely crystalline HfO₂ with an oxide layer of 75% B and 25% Ba", "family": "dipole layers between amorphous silica and largely crystalline hafnia", "design": {"dopant": "B", "codopant": "Ba", "share": 25}, "added_cations_1e14_per_cm2": {"B": 5.44, "Ba": 1.81}, "method": "Learned potentials made this structure. NEP89 quenched the two films, and PET-MAD relaxed them, and then, with every mass set to 25 u, melted the middle of the stack at 5000 K, held it at 3200 K for 4.5 ps, cooled it to 1400 K in 9 ps and then to 100 K, and relaxed it. r²SCAN at 500 eV (PAW, Γ point, dipole correction) then relaxed it for up to 12 steps, towards 0.12 eV/Å. Atoms tagged 0 stayed where the potentials put them, and those tagged 2 moved as one body. The undoped stacks' and crystalline oxides' values were calculated beforehand in the DFT code, with the same PAW files. A threshold shift is the vacuum step of a blank, which is the same stack with a layer of HfO₂, less this stack's.", "check_against_measurements": "This method missed its check: for six elements, differences between mean shifts were 0.32 V off, where 0.25 was allowed and predicting no change gives 0.44. That supports a large change's direction, and not its size. The other quantities are unchecked. No measured shift was compared for B. No measured shift was compared for Ba.", "limits": "There is no silicon channel, gate metal or fixed charge, and the layer was put at the interface by hand. The potentials have no explicit long-range electrostatics. PET-MAD's energies favour large dipoles more than r²SCAN's do, so it probably exaggerates differences between layers. The slab's free faces can set its gap. The melt's height is fixed by an assumed volume for each oxide, which the added thickness mostly repeats.", "note": "This is one small glass. Its step scatters from glass to glass by 0.6 to 1.2 V, depending on the layer, so only the mean of many is a prediction. A state's shares are as the DFT code divides it among the atoms, and another division would give other shares.", "zero_of_the_shifts": "The blank only adds HfO₂ to HfO₂, which should shift nothing, yet its vacuum step lies 0.26 ± 0.05 V from that of the stack with no layer, for an unknown cause. So the zero of these shifts is unsure by about that much, and those from the blank were mostly more negative than the measured ones.", "threshold_shift_of_all_cells_V": {"mean": -0.662, "standard_error": 0.083, "cells": 128, "mean_from_the_stack_with_no_layer": -0.397}, "r2SCAN": {"vacuum_step_hafnia_less_silica_eV": -0.859, "slab_gap_eV": 3.85, "highest_filled_state_shares": {"O": 0.94, "Si": 0.0, "Hf": 0.06, "B": 0.0, "Ba": 0.0}, "lowest_empty_state_shares": {"O": 0.45, "Si": 0.0, "Hf": 0.53, "B": 0.02, "Ba": 0.0}, "threshold_shift_V": -0.025, "largest_force_left_eV_per_angstrom": 0.744, "dopants": {"B": {"effective_coordination_number": 2.98, "oxygen_bond_angstrom": 1.372, "share_of_its_oxygens_on_Si": 0.0, "share_of_its_oxygens_on_Hf": 0.8}, "Ba": {"effective_coordination_number": 6.59, "oxygen_bond_angstrom": 2.757, "share_of_its_oxygens_on_Si": 0.13, "share_of_its_oxygens_on_Hf": 0.8}}, "Si_O_Si_bridges": 48, "oxygens_on_one_Si": 0, "O_O_bonds": 0}, "structure_from_the_learned_potentials": {"cell_angstrom": [10.5, 10.5, 29.0], "elements": "O Si O O O O Si O O O Si O O Si O O Si Si Si O O Si O O O Si Si O Si O O O Si O O Si Si O O Si O Si O Si O O O O Si Si O O Si O O Si O O Si O O O O O O O Si O O O Si O O O Hf O O O O O Hf O O Hf O O Hf O O O Hf O O O Hf O O O Hf O Hf O O O O O O O O O O O Hf O O Hf Hf Hf O O Hf O O Hf Hf Hf Hf Hf Hf Hf O O O Hf Hf Hf O O O O O O Hf O O O O O B B O O Ba B O B O O O B Ba O B", "tags": "0100100010110011011101001011001101001001100010000001001000010111011011111122122211121122122121122121112221121222221121222221212221111111211112121111111111111111111", "positions_angstrom": [[7.891, 5.193, 6.418], [9.34, 1.78, 10.482], [6.822, 0.282, 8.148], [1.609, 0.13, 8.098], [1.853, 1.59, 10.389], [0.536, 1.276, 5.976], [8.693, 3.921, 7.082], [8.406, 7.182, 8.119], [3.536, 8.968, 12.1], [0.491, 7.145, 8.011], [8.823, 4.679, 10.193], [7.813, 1.706, 9.968], [2.058, 3.404, 5.468], [9.74, 7.282, 9.058], [9.682, 6.088, 10.205], [7.076, 8.925, 10.016], [4.563, 2.6, 8.356], [2.38, 7.978, 11.506], [3.268, 5.099, 11.573], [7.304, 4.996, 10.707], [5.439, 8.671, 7.851], [9.973, 9.337, 11.289], [3.94, 5.146, 5.329], [1.858, 6.798, 5.738], [3.033, 5.216, 9.971], [4.308, 0.776, 6.028], [6.031, 5.956, 11.041], [0.927, 8.709, 11.786], [6.03, 9.64, 9.001], [7.02, 7.79, 5.945], [6.034, 9.751, 12.273], [3.913, 1.077, 11.98], [7.302, 1.797, 8.414], [9.858, 8.731, 9.78], [4.41, 7.724, 5.583], [0.564, 7.515, 6.415], [7.117, 8.691, 11.629], [9.622, 7.086, 5.787], [4.414, 2.258, 5.279], [3.166, 2.226, 11.108], [9.826, 0.493, 11.391], [1.221, 1.483, 8.9], [6.127, 2.892, 8.454], [3.434, 6.524, 6.065], [4.872, 5.204, 11.93], [3.928, 3.719, 7.402], [5.436, 10.142, 5.67], [4.317, 1.161, 7.619], [8.194, 6.815, 6.539], [3.628, 3.622, 5.813], [8.135, 2.38, 7.13], [2.538, 6.46, 12.201], [0.884, 2.815, 6.397], [3.536, 6.479, 7.675], [10.134, 1.541, 9.102], [1.424, 10.497, 6.476], [8.848, 4.271, 8.643], [2.868, 0.084, 5.74], [5.616, 8.594, 6.234], [9.474, 3.365, 10.996], [0.703, 9.109, 6.158], [6.56, 7.198, 11.936], [2.802, 3.577, 11.987], [4.825, 10.148, 9.988], [10.112, 3.799, 6.309], [4.09, 2.667, 9.878], [3.658, 6.541, 9.254], [1.507, 2.741, 7.913], [5.236, 6.538, 9.732], [8.661, 8.818, 12.122], [4.577, 10.131, 11.607], [2.794, 7.768, 9.932], [3.068, 4.599, 16.413], [6.65, 8.614, 19.656], [10.053, 0.681, 22.192], [8.306, 10.064, 21.905], [3.194, 3.349, 19.906], [6.554, 9.742, 23.716], [8.304, 7.341, 21.712], [8.301, 2.091, 21.705], [8.742, 6.668, 16.207], [4.658, 5.974, 18.217], [1.16, 3.67, 18.403], [4.803, 8.595, 23.294], [8.306, 8.408, 17.515], [2.853, 9.793, 15.521], [1.302, 8.597, 23.297], [1.302, 4.818, 21.907], [3.451, 2.317, 15.916], [4.802, 10.065, 21.902], [8.302, 3.342, 23.291], [6.73, 3.22, 19.255], [8.303, 4.816, 21.905], [8.811, 4.617, 15.637], [8.356, 7.354, 19.493], [3.054, 2.05, 23.661], [3.057, 7.301, 23.67], [1.191, 0.907, 17.939], [6.553, 5.93, 22.196], [10.041, 1.312, 20.023], [10.153, 10.281, 17.593], [1.579, 6.516, 17.911], [4.8, 4.817, 21.906], [6.55, 7.302, 23.664], [6.552, 2.05, 23.659], [2.943, 6.138, 20.106], [10.056, 6.372, 20.1], [4.799, 7.342, 21.71], [3.123, 0.876, 20.039], [4.8, 2.091, 21.705], [10.049, 2.048, 23.664], [1.302, 10.066, 21.904], [3.052, 0.681, 22.19], [1.299, 7.344, 21.715], [8.224, 0.56, 18.081], [8.1, 1.807, 19.625], [8.304, 8.594, 23.296], [2.857, 4.82, 18.565], [3.051, 9.743, 23.717], [1.299, 2.093, 21.707], [4.801, 3.342, 23.291], [10.054, 9.741, 23.72], [10.05, 7.299, 23.673], [1.29, 7.637, 19.655], [10.052, 5.932, 22.199], [1.464, 2.05, 19.552], [1.301, 3.344, 23.293], [6.554, 0.679, 22.189], [3.051, 5.932, 22.198], [6.613, 9.643, 17.927], [7.444, 7.121, 14.982], [6.546, 4.501, 16.325], [6.472, 0.8, 20.103], [6.345, 4.912, 18.302], [4.686, 7.617, 19.502], [4.72, 1.983, 19.51], [6.552, 4.49, 23.719], [6.618, 6.094, 20.038], [6.106, 9.756, 15.822], [2.99, 8.63, 19.59], [4.486, 3.399, 17.819], [10.052, 4.489, 23.721], [4.297, 0.513, 16.019], [3.051, 4.49, 23.721], [0.628, 9.156, 16.266], [7.678, 2.524, 15.673], [8.108, 5.911, 18.022], [0.261, 6.307, 15.924], [1.903, 8.891, 15.886], [8.466, 1.406, 15.457], [7.864, 0.403, 14.716], [5.482, 0.975, 14.469], [0.663, 3.372, 15.881], [7.691, 3.894, 15.842], [5.027, 8.461, 17.689], [3.747, 3.436, 16.614], [10.284, 8.877, 19.149], [2.294, 7.552, 15.896], [9.694, 1.217, 15.982], [6.522, 0.214, 14.892], [5.006, 7.058, 15.378], [5.115, 0.752, 17.856], [1.337, 6.767, 16.564]]}, "structure_after_r2SCAN": {"cell_angstrom": [10.5, 10.5, 29.0], "elements": "O Si O O O O Si O O O Si O O Si O O Si Si Si O O Si O O O Si Si O Si O O O Si O O Si Si O O Si O Si O Si O O O O Si Si O O Si O O Si O O Si O O O O O O O Si O O O Si O O O Hf O O O O O Hf O O Hf O O Hf O O O Hf O O O Hf O O O Hf O Hf O O O O O O O O O O O Hf O O Hf Hf Hf O O Hf O O Hf Hf Hf Hf Hf Hf Hf O O O Hf Hf Hf O O O O O O Hf O O O O O B B O O Ba B O B O O O B Ba O B", "tags": "0100100010110011011101001011001101001001100010000001001000010111011011111122122211121122122121122121112221121222221121222221212221111111211112121111111111111111111", "positions_angstrom": [[7.891, 5.193, 6.418], [9.349, 1.809, 10.477], [6.822, 0.282, 8.148], [1.609, 0.13, 8.098], [1.825, 1.616, 10.384], [0.536, 1.276, 5.976], [8.693, 3.921, 7.082], [8.406, 7.182, 8.119], [3.533, 8.922, 12.067], [0.491, 7.145, 8.011], [8.822, 4.696, 10.193], [7.824, 1.734, 9.958], [2.058, 3.404, 5.468], [9.74, 7.282, 9.058], [9.697, 6.098, 10.198], [7.013, 8.988, 10.119], [4.563, 2.6, 8.356], [2.356, 7.947, 11.479], [3.278, 5.093, 11.559], [7.307, 5.026, 10.685], [5.439, 8.671, 7.851], [9.99, 9.362, 11.223], [3.94, 5.146, 5.329], [1.858, 6.798, 5.738], [3.035, 5.206, 9.954], [4.308, 0.776, 6.028], [6.032, 5.98, 11.034], [0.928, 8.707, 11.725], [6.03, 9.64, 9.001], [7.02, 7.79, 5.945], [5.932, 9.829, 12.261], [3.82, 1.02, 11.922], [7.302, 1.797, 8.414], [9.866, 8.758, 9.714], [4.41, 7.724, 5.583], [0.564, 7.515, 6.415], [7.098, 8.738, 11.788], [9.622, 7.086, 5.787], [4.414, 2.258, 5.279], [3.146, 2.232, 11.097], [9.858, 0.509, 11.345], [1.221, 1.483, 8.9], [6.127, 2.892, 8.454], [3.434, 6.524, 6.065], [4.864, 5.213, 11.879], [3.928, 3.719, 7.402], [5.436, 10.142, 5.67], [4.317, 1.161, 7.619], [8.194, 6.815, 6.539], [3.628, 3.622, 5.813], [8.135, 2.38, 7.13], [2.461, 6.422, 12.177], [0.884, 2.815, 6.397], [3.536, 6.479, 7.675], [10.13, 1.567, 9.081], [1.424, 10.497, 6.476], [8.848, 4.271, 8.643], [2.868, 0.084, 5.74], [5.616, 8.594, 6.234], [9.491, 3.393, 10.99], [0.703, 9.109, 6.158], [6.55, 7.211, 11.931], [2.789, 3.58, 11.968], [4.755, 10.137, 9.908], [10.112, 3.799, 6.309], [4.082, 2.652, 9.871], [3.666, 6.532, 9.251], [1.507, 2.741, 7.913], [5.242, 6.545, 9.705], [8.705, 8.843, 12.044], [4.515, 10.116, 11.508], [2.784, 7.749, 9.914], [3.046, 6.283, 15.513], [6.558, 10.228, 18.884], [9.976, 2.355, 21.32], [8.229, 11.739, 21.034], [3.159, 5.063, 19.008], [6.477, 11.417, 22.845], [8.228, 9.015, 20.841], [8.224, 3.765, 20.834], [8.553, 8.286, 15.356], [4.613, 7.669, 17.308], [1.074, 5.479, 17.549], [4.726, 10.269, 22.422], [8.12, 9.903, 16.756], [2.907, 11.529, 14.652], [1.225, 10.271, 22.426], [1.225, 6.492, 21.036], [3.621, 4.05, 14.894], [4.726, 11.74, 21.031], [8.225, 5.016, 22.42], [6.644, 4.838, 18.396], [8.226, 6.49, 21.034], [8.733, 6.269, 14.758], [8.154, 8.861, 18.636], [2.977, 3.724, 22.79], [2.98, 8.975, 22.798], [1.264, 2.818, 16.988], [6.476, 7.604, 21.325], [10.002, 3.03, 19.082], [10.234, 12.167, 16.708], [1.568, 8.283, 16.993], [4.724, 6.492, 21.035], [6.473, 8.976, 22.793], [6.475, 3.724, 22.788], [2.887, 7.817, 19.222], [9.971, 8.13, 19.194], [4.722, 9.016, 20.838], [3.024, 2.586, 19.167], [4.724, 3.765, 20.834], [9.972, 3.723, 22.793], [1.225, 11.74, 21.033], [2.975, 2.355, 21.319], [1.222, 9.018, 20.844], [8.212, 2.209, 17.204], [8.028, 3.454, 18.748], [8.227, 10.268, 22.424], [2.795, 6.534, 17.667], [2.974, 11.417, 22.846], [1.222, 3.768, 20.836], [4.724, 5.016, 22.42], [9.978, 11.415, 22.849], [9.973, 8.973, 22.802], [1.234, 9.368, 18.775], [9.975, 7.606, 21.328], [1.408, 3.842, 18.689], [1.224, 5.018, 22.422], [6.478, 2.353, 21.318], [2.974, 7.606, 21.327], [6.558, 11.327, 17.191], [7.281, 8.71, 14.044], [6.451, 6.151, 15.415], [6.404, 2.418, 19.203], [6.222, 6.487, 17.403], [4.601, 9.277, 18.667], [4.645, 3.624, 18.626], [6.475, 6.164, 22.848], [6.502, 7.679, 19.165], [6.228, 11.482, 15.063], [2.957, 10.326, 18.796], [4.438, 5.076, 16.93], [9.975, 6.164, 22.85], [4.402, 2.214, 15.053], [2.974, 6.164, 22.85], [0.612, 11.099, 15.286], [7.558, 4.2, 14.648], [7.993, 7.408, 17.158], [0.077, 8.175, 15.122], [1.863, 10.71, 14.954], [8.45, 3.143, 14.55], [7.989, 2.035, 13.841], [5.602, 2.471, 13.455], [0.672, 5.176, 14.941], [7.594, 5.551, 14.916], [4.957, 10.201, 16.887], [3.761, 5.132, 15.692], [10.478, 10.724, 18.118], [2.143, 9.34, 14.951], [9.658, 3.116, 15.142], [6.642, 1.81, 14.024], [4.834, 8.707, 14.727], [5.068, 2.455, 16.953], [1.218, 8.59, 15.69]]}, "run_times": ["melt and quench of 2 cells with the learned potential PET-MAD, 64 runs (163 atoms): 2,264 to 5,945 s each on 4 vCPUs (AMD EPYC, Intel Xeon).", "r²SCAN relaxation, 128 runs (163 atoms): 100 to 1,123 s each on 16 vCPUs (AMD EPYC, Intel Xeon).", "HSE06 single point, 4 runs (163 atoms): 363 to 443 s each on 16 vCPUs (AMD EPYC)."]}